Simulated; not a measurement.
{"formula": "Sn3(PO4)F3", "space_group": "R3", "property": "elastic stiffness", "method": {"name": "r²SCAN, from the stresses under strains of about 1% with the atoms relaxed, at 0 K", "program": "dft", "known_error": "In our tests of r²SCAN on semiconductors and insulators without moments, the bulk modulus was typically 6% from the measured one (167 crystals), and the shear modulus 4%, mostly too high (57)."}, "notes": ["The constants are the independent ones, in Voigt's notation, with x along a and y in the plane of a and b.", "The first three moduli are a polycrystal's, as Hill's means of Reuss's and Voigt's bounds, and they give the sound speeds and the Debye temperature. The hydrostatic bulk modulus is a single crystal's, in the limit of zero pressure. The minimum conductivity is Cahill's estimate of what vibrations alone would carry in the same solid fully disordered, at high temperature, and isn't the crystal's.", "An elastically stable crystal can still have unstable vibrations.", "The values leave out spin–orbit coupling.", "The remaining notes are on the crystal's structure and ground state.", "The gap in r²SCAN is typically 20 to 30% too narrow, by our tests."], "structure": {"cell": {"a": 11.954, "c": 4.64}, "sites": [["Sn", "9b", 0.0961, 0.5487, 0], ["P", "3a", 0, 0, 0.8363], ["O", "3a", 0, 0, 0.5009], ["O", "9b", 0.0851, 0.9445, 0.9358], ["F", "9b", 0.1317, 0.3967, 0.0547]], "relaxed_in": "r²SCAN", "starting_structure": "a measured one from the Crystallography Open Database"}, "values": {"bulk_modulus_GPa": 18.0, "shear_modulus_GPa": 14.3, "young_modulus_GPa": 34.0, "poisson_ratio": 0.19, "elastically_stable": true, "elastic_constants_GPa": {"C11": 32.5, "C12": 6.5, "C13": 7.2, "C33": 62.1, "C44": 15.1, "C14": 5.0, "C15": 2.2}, "density_g_per_cm3": 4.41, "hydrostatic_bulk_modulus_GPa": 17.2, "bulk_modulus_bounds_GPa": [17.2, 18.8], "shear_modulus_bounds_GPa": [12.9, 15.7], "universal_anisotropy_index": 1.2, "bulk_over_shear_modulus": 1.26, "young_moduli_along_x_y_z_GPa": [27.7, 27.7, 59.4], "linear_compressibilities_along_x_y_z_per_TPa": [23.7, 23.7, 10.6], "longitudinal_sound_speed_km_per_s": 2.9, "transverse_sound_speed_km_per_s": 1.8, "mean_sound_speed_km_per_s": 1.99, "debye_temperature_K": 228, "minimum_lattice_thermal_conductivity_W_per_m_K": 0.54}, "ground_state": {"method": "r²SCAN", "program": "dft", "energy_above_hull_meV_per_atom": 0, "magnetic_order": "none"}, "run_times": {"this_property": ["r²SCAN relaxation in a fixed cell for the elastic constants, 5 runs (11 atoms, 112 k-points): from 19 s (5 steps) to 47 s (7 steps) on 16 vCPUs (AMD EPYC), summing to 3.2 min."]}}